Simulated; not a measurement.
{"formula": "Cr2GeC", "space_group": "P6_3/mmc", "property": "relaxed structure and ground state", "method": {"name": "AM05", "program": "VASP 6.6.1", "in_general": "The crystal is relaxed with density functional theory in VASP, a plane-wave PAW code, using AM05, a GGA functional, with spin. DFT starts from a learned potential's guess (PET-MAD or PET-OMat) where that lies near the starting structure, and from the starting structure too where the guess goes far. A few collinear magnetic orders are tried wherever a moment survives, and the relaxation keeps the starting symmetry unless such an order lowers it. All this is at 0 K, for perfectly ordered crystals, without zero-point energy, spin–orbit coupling, a Hubbard U or long-range dispersion forces. VASP gives the energies, forces and stresses, and our own optimiser moves the atoms and the cell, with the stress corrected for the finite cutoff."}, "structure": {"cell": {"a": 2.89, "c": 11.9}, "sites": [["Cr", "4f", "1/3", "2/3", 0.5857], ["Ge", "2c", "1/3", "2/3", 0.25], ["C", "2a", 0, 0, 0]], "relaxed_in": "AM05", "starting_structure": "a calculated one from the Materials Project", "before_relaxation": {"space_group": "P6_3/mmc", "cell": {"a": 2.982, "c": 12.217}, "sites": [["Cr", "4f", "1/3", "2/3", 0.5888], ["Ge", "2c", "1/3", "2/3", 0.25], ["C", "2a", 0, 0, 0]]}}, "values": {"volume_Å3_per_atom": 10.76, "density_g_per_cm3": 7.28, "band_gap_eV": 0.0, "magnetic_order": "none"}, "notes_on_the_results": {"notes": ["Relaxed Cr₂GeC: space group P6_3/mmc, 8 atoms in the primitive cell, 10.76 Å³ per atom, 7.28 g/cm³", "Neighbours: Cr has 3 C at 1.96 Å, 3 Ge at 2.57 Å and 9 Cr (3 at 2.63 and 6 at 2.89 Å). Ge has 6 Cr at 2.57 Å and 6 Ge at 2.89 Å [anticuboctahedron]. C has 6 Cr at 1.96 Å [CCr₆ octahedron, angles 85 to 95°].", "Elemental C couldn't be calculated in AM05, so there is no formation energy.", "Magnetism: no moments. No lower state came from starting with parallel or opposed spins.", "Band gap (AM05): none, so it is a metal. The density of states at the Fermi level, averaged over about 0.1 eV, is 0.86 per eV per atom."]}, "run_times": {"this_calculation": ["VASP, AM05 single point, 13 runs (8 atoms): from 15 s (363 k-points, light settings) to 72 s (363 k-points, spin-polarised, light settings) on 16 vCPUs, summing to 10 min.", "VASP, AM05 single point, 5 runs (16 atoms, spin-polarised, light settings): from 2.2 min (216 k-points) to 6.2 min (162 k-points) on 32 vCPUs, summing to 19 min.", "The learned potential PET-OMat, finite-difference Hessian to precondition DFT's relaxation, 5 runs (8 atoms): 7 s each on 4 vCPUs (Intel Xeon), summing to 35 s.", "VASP, AM05 relaxation, 5 runs (8 atoms, 300 k-points): from 2.3 min (4 steps) to 7.5 min (spin-polarised, 6 steps) on 16 vCPUs, summing to 26 min.", "VASP, AM05 single point with band energies (8 atoms, 784 k-points, bands at 125 k-points): 99 s on 16 vCPUs (AMD EPYC).", "Together these used 20 vCPU-hours."]}}